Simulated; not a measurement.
{"formula": "ScMg2Rh", "space_group": "P4mm", "property": "optical response and colour of a metal", "method": {"name": "r²SCAN", "program": "dft", "known_error": "In our tests on 21 metals, its reflectance near 633 nm missed the measured one by 4 percentage points in the median, but by 19 to 28 in copper, TiN and AuAl₂, and in an earlier test by 38 in VN."}, "notes": ["The spectrum is that of independent particles, without local fields or spin–orbit coupling. The free electrons' damping isn't calculated, but taken as 0.1 eV. The transitions between bands are smeared by 0.1 eV, and their lifetimes, which would smooth peaks and dips, are left out.", "A reflectance is a flat surface's at normal incidence, and the colour is that of its mirror reflection in daylight. They and ε are means over polarisations. The film is free-standing and has that mean ε, and the sunlight is AM1.5G. The sphere is far smaller than the wavelength, and a value for a range is a mean over photon energy. The dip is the lowest clear local minimum from 390 to 750 nm, and its place is only rough.", "The lowest plasmon is taken as the first energy at which ε₁ rises through zero with an ε₂ under 2, or under 5 if that zero is sharp. The strongest peak of energy loss can lie far higher. Over 8 eV ε₁ often grazes zero, so the plasmon can be many eV wide, and another zero could have counted. Its energy hasn't been tested against measurement."], "values": {"unscreened_plasma_energy_of_free_electrons_eV": 4.25, "least_unscreened_plasma_energy_over_polarisations_eV": 3.81, "polarisation_of_plasmon_and_onset": "along c", "lowest_plasmon_eV": 11.22, "interband_onset_eV": null, "reflectance_percent": {"450 nm": 49, "550 nm": 49, "633 nm": 54, "650 nm": 55}, "permittivity_at_633_nm": {"ε1": -4.0, "ε2": 14}, "dip_in_reflectance": {"wavelength_nm": 470, "reflectance_percent": 47}, "interband_ε2": {"0.5 eV": 80, "0.75 eV": 72, "1 eV": 31, "1.25 eV": 21, "1.5 eV": 17, "2 eV": 13, "3 eV": 13, "5 eV": 7.2}, "plasmonic_quality_−ε1/ε2_at_633_nm": 0.28, "colour_CIELAB": {"L*": 76, "a*": 3, "b*": 1, "C*": 3}, "sunlight_absorbed_by_an_opaque_piece_percent": 39, "daylight_through_a_10_nm_film_percent": 32, "width_of_hyperbolic_range_eV": 0.0, "absorption_of_a_small_sphere_in_water_um2_per_um3": {"400 to 700 nm": 19, "700 to 1350 nm": 6.4}, "mean_interband_ε2_from_800_to_2500_nm": 42}, "structure": {"cell": {"a": 3.198, "c": 7.609}, "sites": [["Sc", "1a", 0, 0, 0], ["Mg", "1a", 0, 0, 0.3987], ["Mg", "1b", 0.5, 0.5, 0.6837], ["Rh", "1b", 0.5, 0.5, 0.1931]], "relaxed_in": "r²SCAN", "starting_structure": "a calculated one from the Alexandria database"}, "ground_state": {"method": "r²SCAN", "program": "dft", "energy_above_hull_meV_per_atom": 67, "magnetic_order": "none"}, "notes_on_the_results": {"notes": ["The free electrons' plasma energy is 4.25 eV (3.8 across c and 5.0 along c). The plasmon is given for light polarised along c, where the crystal conducts best. With the transitions between bands, the lowest plasmon lies at 11.22 eV, where that polarisation's ε₁ rises through zero and ε₂, with the free electrons' part, is 0.77.", "Up to 8 eV, the mean ε₂ of the transitions between bands has a local peak of 86 at 0.6 eV. For light polarised along c, the ε₂ of the transitions between bands is already over 1 at 0.3 eV, the lowest energy that is looked at, so no onset is given. A clear window, in which it stays under 1 just above the plasmon, is looked for only where the plasmon lies under 5 eV.", "At 633 nm, depending on the polarisation, it reflects 53% across c and 58% along c, a contrast of 5 points.", "The absorption of a small sphere of it in water has no strong, clear peak between 0.5 and 5 eV, but rises to 74 μm² per μm³ by 5 eV. The sphere's plasmon needs ε₁ near −3.5 and a small ε₂.", "From 2.50 eV to 2.79 eV, ε₁ is negative for one polarisation and positive for another, and that is the widest of several such stretches. But to count as hyperbolic it has to be larger in size than ε₂ in both, and no such range is 0.05 eV wide. Within that stretch it comes nearest at 2.68 eV, where ε is 1.3 + 13i across c and −2.1 + 13i along c."]}, "run_times": {"this_property": ["r²SCAN single point with independent-particle optics (4 atoms, 768 k-points, 192-point k-mesh for the optics, 59 bands, k·p interpolation between the k-points): 35 s on 4 vCPUs (Intel Xeon)."]}}